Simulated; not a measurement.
{"formula": "Ba4Co6F19", "space_group": "C2", "property": "a calculation that gave no result", "of": {"calculation": "a fit to the energies of spin orders", "settings": {"transition": "Curie"}}, "method": {"name": "a fit to the energies of spin orders, for the crystal as relaxed in r²SCAN+U (U = 2.3 eV on Co)", "program": "The DFT code for the ground state"}, "notes": ["The remaining notes are on the crystal's structure and ground state.", "In our tests on five chlorides and bromides, the gap in r²SCAN with a U was up to 1.5 eV too narrow. We have tested no fluoride, whose gap may be several eV too narrow.", "r²SCAN+U can choose the wrong magnetic order, or give one to a crystal that really has none.", "With a U, an order of the d orbitals can distort a crystal far more than it really does."], "caution": "The crystal's structure or ground state is in some doubt; see the notes after the results.", "structure": {"cell": {"a": 13.313, "b": 9.456, "c": 9.352, "beta": 134.47}, "sites": [["Ba", "4c", 0.1666, 0, 0.5], ["Ba", "4c", 0.1667, 0.3332, 0.8343], ["Co", "2a", 0, 0.0038, 0], ["Co", "2a", 0, 0.327, 0], ["Co", "4c", 0.0019, 0.6704, 0.1402], ["Co", "4c", 0.1579, 0.6666, 0.6569], ["F", "2b", 0, 0.1677, 0.5], ["F", "2b", 0, 0.5162, 0.5], ["F", "2b", 0, 0.817, 0.5], ["F", "4c", 0.0003, 0.1661, 0.1484], ["F", "4c", 0.0415, 0.453, 0.2088], ["F", "4c", 0.0468, 0.8844, 0.8754], ["F", "4c", 0.1662, 0.6283, 0.8764], ["F", "4c", 0.1691, 0.7097, 0.4565], ["F", "4c", 0.1758, 0.6591, 0.174], ["F", "4c", 0.2115, 0.3342, 0.171], ["F", "4c", 0.2119, 0.9976, 0.254]], "relaxed_in": "r²SCAN+U (U = 2.3 eV on Co)", "starting_structure": "a calculated one from the Alexandria database"}, "ground_state": {"method": "r²SCAN+U", "program": "dft", "energy_above_hull_meV_per_atom": 48, "magnetic_order": "ferrimagnetic"}, "notes_on_the_results": {"notes": ["The calculation in r²SCAN+U (U = 2.3 eV on Co) gave no ordering temperature. The couplings were to be fitted to the energies of collinear orders. 12 runs were made, in cells of up to 29 atoms, of which 3 are left out, for moments that changed their sizes or directions. The k-meshes have 27 points. That leaves too few to fix the couplings, so there are no values. Spins that turn over or change size with their order don't follow a Heisenberg model.", "The remaining notes are on the crystal's structure and ground state.", "The crystal's relaxation began in space group I23 with 29 atoms in the primitive cell, and didn't keep that symmetry.", "The lowest calculated mixture of competing phases rests on the fitted energy of Co, with which that metal's compounds are usually off by 0.1 eV for each of its atoms, and seldom by over 0.3. Alloys and other metal-rich compounds of Co are left out in r²SCAN+U, and one of them might lower the mixture."]}, "run_times": {"this_calculation": ["r²SCAN+U single point, 12 runs (29 atoms, 3×3×3 k-mesh, spin-polarised): 14 s to 2.7 min each on 16 vCPUs (AMD EPYC), summing to 9.1 min."]}}